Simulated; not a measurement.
{"material": "SrAg2Ge2", "space_group": "I4/mmm (139)", "method": "Plane-wave PAW DFT in our DFT code, on a perfect, fully ordered crystal, which may really be disordered, or stable only at another pressure or temperature. The main method, r²SCAN, relaxed it at 0 K within its space group, and searched its primitive cell for a lower electronic or magnetic state. Its Fermi surface is in r²SCAN, PBEsol, LAK (the meta-GGA of Lebeda, Aschebrock and Kümmel), HSE06 and r²SCAN with spin–orbit coupling, all from that structure and any moments, with no further search. Spin–orbit coupling is left out unless it's named. The interpolated bands were cut into sheets at a row of energies, for a thermal mean at 295 K, and Chambers's formula was summed over the electrons' semiclassical orbits on them, without magnetic breakdown. Except in any section on phonons, the scattering isn't calculated. Every state is assumed to have either the same mean free path λ or the same relaxation time, whose size then cancels from the weak-field Hall coefficient.", "definitions": "The Hall tensor R is that of E = (R B) × J, and is negative for electrons. Its mean is a third of its trace. The Hall density is 1/|eR|, from that mean, and counts the carriers only for a single round pocket. ρλ is the resistivity times an equal path, and its mean is that of the mean conductivity. The Hall mobility is the size of the mean R over the mean resistivity, so in an anisotropic metal it mixes directions. It's left out where the anisotropy is extreme, or puts it above the mobility for every choice of axes. The ballistic conductance is per area of the named plane. x lies along a, y in the plane of a and b, and z at right angles to both.", "tests": "Our tests, as shares of a Hall tensor's largest component (or of 0.5e-10 m³/C, if that is more), for assumed scattering: in the main method, finer meshes and sheets moved about 4,000 metals' tensors at 0 K by a median 0.3%, about one in 100 by over 10%, and the worst by 56%. Our own sum over the triangles stands in for the orbits where the usual sheets failed, where ρλ differs over tenfold between directions, or where the tensors at 0 and 295 K lie very far apart. In PBEsol, VASP with BoltzTraP2 repeated 131 cells of up to 8 atoms within a median 2.5% for equal paths and 5% for equal times, though a tenth were over about 20% off, and the worst 73%. The finer settings moved the mean transverse magnetoresistance at 100 T nm by a median 0.3% of itself and up to 20%, where it's over 0.001%. HSE06's k-mesh is twice as coarse as the others', and neither it nor the phonons' meshes were tested.", "lab_check": "Our Hall coefficients missed their lab check, which was fixed beforehand for equal paths. In 15 nonmagnetic compounds at room temperature, two of them silicides and none an aluminide, the main method's differed from the measured ones by a median 59%, with one sign wrong, and 5 of 14 elements' signs were wrong too. For equal times the compounds' differed by 57%, with no sign wrong. With the phonons' own scattering they differed by 39%, with no sign wrong, in the 14 that gave a value. Most of the measurements are of films or were read off figures, and three doubtful ones were left out. Other studies of three of our worst misses, which we looked for only afterwards, differ from those used by up to tenfold and lie nearer to ours, so these figures may overstate our errors up to twofold.", "series": ["Crystals in I4/mmm with 2 Ag, 2 Ge and 1 X in the primitive cell: Hall coefficients", "Crystals in I4/mmm with 2 Ge, 1 Sr and 2 X in the primitive cell: Hall coefficients", "Crystals in I4/mmm with 2 Ag, 1 Sr and 2 X in the primitive cell: Hall coefficients"], "doubts": ["Some of these results are doubtful; see the notes after them."], "with_the_phonons'_scattering": "Its phonons weren't calculated, so its stability is unchecked too.", "Hall_coefficient_at_295_K_for_assumed_scattering_1e-10_m3_C": {"r²SCAN": {"equal_mean_free_paths": {"field along a": 0.183, "field along c": -0.624, "mean": -0.086}, "equal_relaxation_times": {"field along a": -0.826, "field along c": -0.758, "mean": -0.804}}, "PBEsol": {"equal_mean_free_paths": {"field along a": 0.715, "field along c": -0.593, "mean": 0.279}, "equal_relaxation_times": {"field along a": -0.433, "field along c": -0.775, "mean": -0.547}}, "LAK": {"equal_mean_free_paths": {"field along a": -0.344, "field along c": -0.571, "mean": -0.42}, "equal_relaxation_times": {"field along a": -1.06, "field along c": -0.686, "mean": -0.936}}, "HSE06": {"equal_mean_free_paths": {"field along a": -0.133, "field along c": -0.589, "mean": -0.285}, "equal_relaxation_times": {"field along a": -1.02, "field along c": -0.683, "mean": -0.911}}, "r²SCAN with spin–orbit coupling": {"equal_mean_free_paths": {"field along a": 0.169, "field along c": -0.648, "mean": -0.103}, "equal_relaxation_times": {"field along a": -0.813, "field along c": -0.779, "mean": -0.802}}}, "its_mean_for_equal_paths": {"sign": "The methods disagree on its sign.", "range_across_methods_1e-10_m3_C": 0.699, "as_percent_of_their_mean_size": 300.0, "equal_times_give_the_opposite_sign_in": ["PBEsol"]}, "from_that_mean": {"r²SCAN": {"sign": "as of electrons", "Hall_density_1e22_per_cm3": 72.6, "Hall_density_per_atom": 15.6, "Hall_mobility_for_each_nm_of_path_cm2_V_s": 0.0541}, "LAK": {"sign": "as of electrons", "Hall_density_1e22_per_cm3": 14.9, "Hall_density_per_atom": 3.19, "Hall_mobility_for_each_nm_of_path_cm2_V_s": 0.257}, "HSE06": {"sign": "as of electrons", "Hall_density_1e22_per_cm3": 21.9, "Hall_density_per_atom": 4.71, "Hall_mobility_for_each_nm_of_path_cm2_V_s": 0.177}, "r²SCAN with spin–orbit coupling": {"sign": "as of electrons", "Hall_density_1e22_per_cm3": 60.4, "Hall_density_per_atom": 13.0, "Hall_mobility_for_each_nm_of_path_cm2_V_s": 0.0649}}, "by_band_in_r²SCAN_for_equal_paths": {"about": "The bands near the Fermi level, upwards in energy, but for those with next to no part. Two that a screw axis sticks together on a face of the zone count as one.", "bands": [{"percent_of_the_conductivity": 2.1, "part_of_the_mean_Hall_coefficient_1e-10_m3_C": 0.304}, {"percent_of_the_conductivity": 54.7, "part_of_the_mean_Hall_coefficient_1e-10_m3_C": 1.4}, {"percent_of_the_conductivity": 43.3, "part_of_the_mean_Hall_coefficient_1e-10_m3_C": -1.79}]}, "magnetoresistance": {"about": "The rise of the resistivity in a field, in % and to no finer than 0.001, for equal paths. It depends only on the field times the path. A mean is over fields and currents along x, y and z. These values have no lab check.", "transverse_mean": {"r²SCAN": {"100 T nm": 0.7, "1000 T nm": 23.0}, "PBEsol": {"100 T nm": 0.8, "1000 T nm": 24.0}, "LAK": {"100 T nm": 0.61, "1000 T nm": 22.0}, "HSE06": {"100 T nm": 0.65, "1000 T nm": 22.0}, "r²SCAN with spin–orbit coupling": {"100 T nm": 0.69, "1000 T nm": 23.0}}, "longitudinal_mean": {"r²SCAN": {"100 T nm": 0.28, "1000 T nm": 11.0}, "PBEsol": {"100 T nm": 0.29, "1000 T nm": 10.0}, "LAK": {"100 T nm": 0.27, "1000 T nm": 11.0}, "HSE06": {"100 T nm": 0.27, "1000 T nm": 11.0}, "r²SCAN with spin–orbit coupling": {"100 T nm": 0.27, "1000 T nm": 11.0}}, "in_r²SCAN_at_100_T_nm": {"field along x": {"current along x": 0.29, "current along y": 0.51, "current along z": 1.3}, "field along y": {"current along x": 0.51, "current along y": 0.29, "current along z": 1.3}, "field along z": {"current along x": 0.29, "current along y": 0.29, "current along z": 0.24}}}, "Fermi_surface": {"r²SCAN": {"rho_lambda_1e-16_ohm_m2": {"along a": 18.8, "along c": 12.2, "mean": 15.9}, "mean_speed_1e5_m_s": 9.1, "ballistic_conductance_1e15_S_m2": {"(001)": 0.55, "(100)": 0.425, "(110)": 0.43, "(101)": 0.448, "(111)": 0.437}}, "PBEsol": {"rho_lambda_1e-16_ohm_m2": {"along a": 18.9, "along c": 11.4, "mean": 15.5}, "mean_speed_1e5_m_s": 8.85, "ballistic_conductance_1e15_S_m2": {"(001)": 0.58, "(100)": 0.427, "(110)": 0.432, "(101)": 0.455, "(111)": 0.442}}, "LAK": {"rho_lambda_1e-16_ohm_m2": {"along a": 18.6, "along c": 13.1, "mean": 16.3}, "mean_speed_1e5_m_s": 9.1, "ballistic_conductance_1e15_S_m2": {"(001)": 0.519, "(100)": 0.423, "(110)": 0.429, "(101)": 0.44, "(111)": 0.433}}, "HSE06": {"rho_lambda_1e-16_ohm_m2": {"along a": 18.7, "along c": 12.6, "mean": 16.1}, "mean_speed_1e5_m_s": 10.1, "ballistic_conductance_1e15_S_m2": {"(001)": 0.534, "(100)": 0.423, "(110)": 0.429, "(101)": 0.443, "(111)": 0.434}}, "r²SCAN with spin–orbit coupling": {"rho_lambda_1e-16_ohm_m2": {"along a": 18.8, "along c": 12.2, "mean": 15.9}, "mean_speed_1e5_m_s": 9.09, "ballistic_conductance_1e15_S_m2": {"(001)": 0.547, "(100)": 0.425, "(110)": 0.429, "(101)": 0.447, "(111)": 0.437}}}, "at_0_K": {"Hall_coefficient_1e-10_m3_C": {"r²SCAN": {"equal_mean_free_paths": {"field along a": 0.401, "field along c": -0.693, "mean": 0.037}, "equal_relaxation_times": {"field along a": -0.847, "field along c": -0.791, "mean": -0.829}}}, "largest_change_of_a_component_with_finer_meshes_and_sheets_in_r²SCAN": {"equal_mean_free_paths": {"1e-10_m3_C": 0.001, "percent_of_the_largest_component": 0.2}, "equal_relaxation_times": {"1e-10_m3_C": 0.001, "percent_of_the_largest_component": 0.1}}}, "copper_calculated_likewise": {"Hall_coefficient_at_295_K_1e-10_m3_C": {"with_the_phonons'_scattering": {"r²SCAN": -0.399, "PBEsol": -0.389, "RPBE": -0.477}, "equal_mean_free_paths": {"r²SCAN": -0.357, "PBEsol": -0.358, "LAK": -0.35, "HSE06": -0.375}, "equal_relaxation_times": {"r²SCAN": -0.452, "PBEsol": -0.453, "LAK": -0.444, "HSE06": -0.472}}, "transverse_magnetoresistance_at_100_T_nm_percent": {"r²SCAN": 0.027, "PBEsol": 0.027, "LAK": 0.027, "HSE06": 0.028}}, "structure_in_r²SCAN": {"conventional_cell": {"lengths_A": [4.4572, 4.4572, 10.8174], "angles_deg": [90.0, 90.0, 90.0]}, "primitive_vectors_A": [[-2.2286, 2.2286, 5.4087], [2.2286, -2.2286, 5.4087], [2.2286, 2.2286, -5.4087]], "fractional_sites": [["Sr", 0.0, 0.0, 0.0], ["Ag", 0.75, 0.25, 0.5], ["Ag", 0.25, 0.75, 0.5], ["Ge", 0.3867, 0.3867, 0.0], ["Ge", 0.6133, 0.6133, 0.0]]}, "notes_on_the_results": {"doubts": ["In HSE06 the program warned of a possible lower state, with a gap or unpaired spins, though true metals can get that warning too. None was searched for.", "For a field along at least one axis, the Hall coefficient's sign depends on the scattering.", "In r²SCAN its bands' parts of the mean Hall coefficient for equal paths nearly cancel, so unequal scattering could change even its sign."]}, "run_times": ["r²SCAN relaxation of the crystal, with a search for lower electronic states, in our DFT code (5 atoms): 176 s on 32 vCPUs (AMD EPYC).", "r²SCAN Fermi sheets at 295 K, with their orbits in a magnetic field, in our DFT code (5 atoms): 350 s on 16 vCPUs (AMD EPYC).", "r²SCAN Fermi sheets at 0 K, with their orbits in a magnetic field, in our DFT code, 2 runs (5 atoms): 26 to 85 s each on 16 vCPUs (AMD EPYC, Intel Xeon).", "PBEsol Fermi sheets at 295 K, with their orbits in a magnetic field, in our DFT code (5 atoms): 200 s on 16 vCPUs (AMD EPYC).", "LAK Fermi sheets at 295 K, with their orbits in a magnetic field, in our DFT code (5 atoms): 117 s on 16 vCPUs (AMD EPYC).", "HSE06 Fermi sheets at 295 K, with their orbits in a magnetic field, in our DFT code (5 atoms): 329 s on 16 vCPUs (Intel Xeon).", "r²SCAN with spin–orbit coupling Fermi sheets at 295 K, with their orbits in a magnetic field, in our DFT code (5 atoms): 216 s on 16 vCPUs (Intel Xeon)."]}